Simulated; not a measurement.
{"formula": "C14H22I2N2O4PtS2", "space_group": "P-1", "property": "orbital make-up of the electronic states", "method": {"name": "r²SCAN+rVV10, with Löwdin's projections of the states", "program": "our DFT code", "known_error": "In our tests on 61 crystals, our DFT code and VASP agreed within 0.05 eV on a centre and 1 point on a share nine times in ten, but another choice of orbitals often changes a share by 10 to 60% of itself, and typically moves a centre by 0.1 eV, or by 0.3 for an early metal's d and 0.7 for a metal's p."}, "notes": ["Our DFT code projects the states on free atoms' orbitals, made orthogonal by Löwdin's method, and our own script averages over energy, so counts and shares are approximate.", "A shell's centre is the mean energy of the middle 80% of its filled states, over all its element's atoms, and its marks are the means around their 10% and 90% points. Its count includes its share of the bonds, so a formally empty shell has one too.", "Energies are from the valence-band top, and states are counted down to −12 eV. A shell may have gaps between its marks, so its centre is a mean and needn't be a level. Weight in a distant band can pull a mark far out, and the centre too.", "The shares of the highest filled and the lowest empty state are means over any states that are degenerate with them. Those within 0.3 eV can differ, since a flatter band nearby can outweigh that state.", "The rest of the states lies in shells that aren't named, such as most elements' outer s, or in no orbital, as between the atoms. Most metals' empty p shells aren't projected on, so their neighbours' counts and shares take in part of that weight.", "These states are calculated without spin–orbit coupling, which would split I 5p and Pt 5d.", "The remaining notes are on the crystal's structure and ground state.", "In a crystal of molecules, the gap in r²SCAN+rVV10 was typically 35 to 45% narrower than by G₀W₀ in our tests.", "With spin–orbit coupling a gap in r²SCAN+rVV10 is usually too narrow, so it needn't be nearer the real one than the gap without."], "caution": "Some of these results are doubtful; see the notes after them.", "structure": {"cell": {"a": 5.989, "b": 7.677, "c": 11.885, "alpha": 78.34, "beta": 83.44, "gamma": 83.32}, "sites": [["N", "2i", 0.1929, 0.7956, 0.0872], ["H", "2i", 0.0713, 0.2611, 0.787], ["H", "2i", 0.1058, 0.7924, 0.4226], ["H", "2i", 0.1703, 0.7016, 0.5664], ["H", "2i", 0.2076, 0.933, 0.506], ["H", "2i", 0.2202, 0.3854, 0.3972], ["H", "2i", 0.2905, 0.422, 0.9249], ["H", "2i", 0.2896, 0.0841, 0.7114], ["H", "2i", 0.432, 0.9018, 0.2523], ["H", "2i", 0.4725, 0.8304, 0.9677], ["H", "2i", 0.4515, 0.5982, 0.7394], ["H", "2i", 0.4753, 0.0419, 0.3504], ["Pt", "1a", 0, 0, 0], ["C", "2i", 0.1034, 0.702, 0.1862], ["C", "2i", 0.2154, 0.7981, 0.4888], ["C", "2i", 0.2258, 0.5608, 0.253], ["C", "2i", 0.408, 0.7523, 0.0486], ["C", "2i", 0.449, 0.5136, 0.2129], ["C", "2i", 0.4619, 0.3886, 0.8902], ["C", "2i", 0.4678, 0.0821, 0.6801], ["O", "2i", 0.1187, 0.4813, 0.3511], ["O", "2i", 0.3567, 0.2288, 0.4719], ["S", "2i", 0.5006, 0.7351, 0.4384], ["I", "2i", 0.0242, 0.1912, 0.157]], "relaxed_in": "r²SCAN+rVV10", "starting_structure": "a measured one from the Crystallography Open Database"}, "values": {"filled_shells": {"N 2p": {"electrons_per_atom": 3.5, "centre_eV": -6.2, "lower_mark_eV": -10.8, "upper_mark_eV": -2.7}, "H 1s": {"electrons_per_atom": 0.6, "centre_eV": -6.27, "lower_mark_eV": -10.1, "upper_mark_eV": -4.0}, "Pt 5d": {"electrons_per_atom": 8.7, "centre_eV": -1.83, "lower_mark_eV": -5.1, "upper_mark_eV": -0.3}, "C 2p": {"electrons_per_atom": 2.9, "centre_eV": -5.63, "lower_mark_eV": -9.6, "upper_mark_eV": -1.9}, "O 2p": {"electrons_per_atom": 4.7, "centre_eV": -4.3, "lower_mark_eV": -8.7, "upper_mark_eV": -1.2}, "S 3p": {"electrons_per_atom": 2.7, "centre_eV": -5.15, "lower_mark_eV": -7.2, "upper_mark_eV": -1.1}, "I 5p": {"electrons_per_atom": 5.4, "centre_eV": -1.23, "lower_mark_eV": -3.4, "upper_mark_eV": -0.1}}, "shares_within_0.3_eV_of_the_valence_band_top_percent": {"I 5p": 62, "Pt 5d": 34, "C 2p": 2, "O 2p": 1, "the rest": 1}, "shares_within_0.3_eV_of_the_conduction_band_bottom_percent": {"C 2p": 38, "I 5p": 17, "Pt 5d": 17, "N 2p": 16, "H 1s": 1, "O 2p": 1, "the rest": 10}, "shares_of_the_highest_filled_state_percent": {"I 5p": 62, "Pt 5d": 34, "C 2p": 2, "O 2p": 1, "the rest": 1}, "shares_of_the_lowest_empty_state_percent": {"C 2p": 64, "N 2p": 25, "O 2p": 2, "I 5p": 1, "H 1s": 1, "the rest": 8}}, "ground_state": {"method": "r²SCAN+rVV10", "program": "our DFT code", "energy_above_hull_meV_per_atom": 223, "magnetic_order": "none"}, "notes_on_the_results": {"notes": ["What a shell has below the lowest energy that is counted, as in the 2s bands of N, O and F, is left out, so its count can be short. That limit may run through a band here, so the marks and centres of N 2p and H 1s may depend on it.", "The remaining notes are on the crystal's structure and ground state.", "Its volume ends 6% smaller than in the measured structure from which it began. The calculation leaves out thermal and zero-point expansion."]}, "run_times": {"this_property": ["Our DFT code, r²SCAN+rVV10 single point with density of states (47 atoms, 60 k-points, 400-point k-mesh for the density of states): 96 s on 16 vCPUs (AMD EPYC)."]}}